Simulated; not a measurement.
{"formula": "CsKPbO3", "space_group": "Cmcm", "property": "band gap", "method": {"name": "HSE06, without phonons or spin–orbit coupling, but for the values that name the coupling", "program": "dft", "known_error": "In our tests on 150 semiconductors to which it gave 1 to 4 eV, HSE06 missed the measured gap by 0.3 eV on average, and was up to about 1 eV too narrow in ionic ones."}, "notes": ["The change that spin–orbit coupling makes to the gap is from HSE06 made self-consistent with it.", "Coordinates of k are in the reciprocal axes of the conventional cell."], "caution": "The crystal's structure or ground state is in some doubt; see the notes after the results.", "structure": {"cell": {"a": 6.565, "b": 12.663, "c": 6.135}, "sites": [["Cs", "4c", 0, 0.2559, 0.25], ["K", "4c", 0, 0.583, 0.25], ["Pb", "4c", 0, 0.9463, 0.25], ["O", "4c", 0, 0.785, 0.25], ["O", "8e", 0.2128, 0, 0]], "relaxed_in": "r²SCAN", "starting_structure": "a calculated one, made by putting other elements into a structure from the Materials Project or the Crystallography Open Database and relaxing it with the learned potential PET-OMat"}, "values": {"band_gap_eV": 2.71, "gap_type": "direct", "valence_top_at": "Γ", "conduction_bottom_at": "Γ", "least_direct_gap_eV": 2.71, "band_gap_with_spin_orbit_eV": 2.71, "least_direct_gap_with_spin_orbit_eV": 2.71}, "ground_state": {"method": "r²SCAN", "program": "dft", "energy_above_hull_meV_per_atom": 12, "band_gap_eV": 1.8, "band_gap_with_spin_orbit_eV": 1.82, "magnetic_order": "none"}, "notes_on_the_results": {"notes": ["The valence bands are as high at the zone-boundary point k = (0, 1, 0), to within 0.01 eV.", "The remaining notes are on the crystal's structure and ground state.", "The crystal lies 12 meV per atom above another structure of this formula, one built by analogy with a form of CsKSnO₃, in space group C2/c."]}, "run_times": {"this_property": ["HSE06 single point with band energies, 2 runs (12 atoms): 19 s (3×3×3 k-mesh, bands at 2 k-points) and 20 s (36 k-points, bands at 3 k-points) on 16 vCPUs (Intel Xeon).", "HSE06+SOC single point with band energies (12 atoms, 3×3×3 k-mesh, bands at 2 k-points): 1.9 min on 16 vCPUs (Intel Xeon).", "Together these used 41 vCPU-minutes."]}}